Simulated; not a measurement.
{"formula": "Tl2Hg2PaI6", "space_group": "C2/m", "property": "magnetic ground state among collinear orders", "method": {"name": "r²SCAN+rVV10", "program": "dft", "known_error": "On compounds of Ce, Yb and the actinides in our tests, it told rightly whether a magnet has a net moment or is an antiferromagnet in 29 of 41, and gave moments to 30 of 43 that have no magnetic order. Its competing phases and elements may have used any of our builds. Put on one zero, their energies agreed within 0.13 meV per atom in nine of ten, but about one magnetic run in fifty ended in another state."}, "notes": ["The moments are spins alone, and a site's is that within a sphere whose radius is about 0.4 of its atom's shortest bond.", "The values with spin–orbit coupling rest on a further run, with no atom moved and the spins started along c. All the others leave it out.", "Few compounds of Pa have been made, so a missing competing phase is likelier than usual.", "A partly filled 5f shell has several states in r²SCAN, and a calculation can end in one that is up to 0.1 eV per atom above the lowest, with another gap and another ranking of the magnetic orders.", "The moments on protactinium are the spins alone, without the orbital moment, which opposes the spin and is usually as large or larger. The real moments on protactinium, and their order, may be quite different, or they may vanish.", "r²SCAN puts the filled 5f levels of protactinium too high and the empty ones too low, so the real gap may be much wider than r²SCAN's, as it was by 1.5 to 2 eV in our tests of three dioxides.", "With spin–orbit coupling a gap in r²SCAN+rVV10 is usually too narrow, so it needn't be nearer the real one than the gap without."], "caution": "Some of these results are doubtful; see the notes after them.", "values": {"magnetic_order": "antiferromagnetic", "kind_of_order_is_decided_in_this_method": false, "net_moment_μB_per_formula_unit": 0.0, "site_moments_μB": {"Pa": [1.04, -1.04]}, "with_spin_orbit": {"sizes_of_spin_moments_μB": {"Pa": 0.96}}, "without_it_on_the_same_k_points": {"sizes_of_spin_moments_μB": {"Pa": 1.04}}, "list_of_orders": [{"order": "the ground state's order (spins opposed in none of the Pa–Pa pairs at 7.62 Å, none at 8.35 Å and all at 8.90 Å)", "energy_meV_per_magnetic_atom": -0.4}, {"order": "spins opposed in none of the Pa–Pa pairs at 7.62 Å, all at 8.35 Å and none at 8.90 Å", "energy_meV_per_magnetic_atom": -0.3}, {"order": "spins opposed in none of the Pa–Pa pairs at 7.62 Å, all at 8.35 Å and all at 8.90 Å", "energy_meV_per_magnetic_atom": -0.2}, {"order": "spins opposed in all of the Pa–Pa pairs at 7.62 Å, all at 8.35 Å and half at 8.90 Å", "energy_meV_per_magnetic_atom": -0.1}, {"order": "parallel spins", "energy_meV_per_magnetic_atom": 0}]}, "structure": {"cell": {"a": 7.621, "b": 16.087, "c": 8.854, "beta": 119.65}, "sites": [["Tl", "4g", 0, 0.321, 0], ["Hg", "4h", 0, 0.1777, 0.5], ["Pa", "2a", 0, 0, 0], ["I", "4i", 0.2183, 0, 0.7914], ["I", "8j", 0.2728, 0.1349, 0.2407]], "relaxed_in": "r²SCAN+rVV10", "starting_structure": "a calculated one from the Alexandria database"}, "ground_state": {"method": "r²SCAN+rVV10", "program": "dft", "energy_above_hull_meV_per_atom": 103}, "notes_on_the_results": {"notes": ["By their coarse meshes of k-points, the list's energies can be several meV off.", "The crystal's relaxation moved far from the starting structure.", "The crystal's strongest bonds, judged by their lengths, formed layers before its relaxation, and now form a three-dimensional network.", "The magnetic order is undecided, since the lowest states are too close to rank with confidence. One of them has a net moment of 1.0 μB per formula unit, and the values are for another. Spins are parallel out to 8.85 Å, and opposed in all of the Pa–Pa pairs at 8.90 Å and in all at 11.15 Å. The spins form alternating (010) layers, 8.0 Å apart. With its spins parallel, the net moment is 1.00 μB per formula unit, which counts the spin outside the spheres too. The spins lie 7.6 Å or more apart and hardly couple, so they would be paramagnetic at all but the lowest temperatures.", "This is the lowest state found from 11 collinear starts. The list's distances and energies, per Pa, are from rougher runs with fewer k-points, on the structure relaxed from parallel spins. With the full k-points, and relaxed only where that promised a gain, this state lies 0.4 meV per Pa below parallel spins. Relaxing this order promised next to no gain, so its structure is the one to which the parallel start relaxed. The list leaves out further states, from 0.0 up.", "The ground state's band edges weren't searched for again with spin–orbit coupling, so its gap with that may be too wide."]}}